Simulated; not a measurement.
{"material": "amorphous Hf₅₁La₃₇Ti₁₂ oxide", "nominal_atomic_percent": {"Hf": 18.12, "La": 13.14, "O": 64.48, "Ti": 4.26}, "how_its_cells_were_made": "The learned potential PET-MAD-S 1.6 cooled 6 melts of about 101 atoms (starting temperature 4300 to 4500 K) at 96 to 290 K/ps, with its pressure corrected to DFT's, to 45% of their starting temperature, and then to 300 K in a few ps. VASP, in r²SCAN+rVV10 without spin, then relaxed each glass's atoms and volume at 0 K. Springs kept the hot anions from pairing. So fast a quench leaves more disorder than a real glass has, and the composition may really crystallise or unmix.", "cell": "Number 3 of 6. One cell's values scatter about the glass's.", "atoms_in_the_cell": {"Hf": 19, "La": 14, "O": 67, "Ti": 4}, "structure": {"method": "A learned potential's quench, last relaxed in r²SCAN+rVV10 by our DFT code.", "cubic_cell_side_angstrom": 11.332, "positions_angstrom": {"Hf": [[2.76, 4.12, 0.1], [9.99, 3.31, 7.56], [2.98, 8.78, 9.27], [6.37, 9.28, 10.06], [0.61, 1.51, 4.92], [8.69, 4.43, 1.27], [6.91, 9.49, 4.64], [4.87, 0.77, 6.01], [1.22, 6.76, 5.09], [11.14, 8.09, 7.97], [5.73, 5.34, 10.21], [0.35, 4.55, 2.85], [8.68, 6.5, 9.21], [3.23, 2.11, 3.23], [1.54, 9.95, 5.87], [6.54, 4.14, 6.85], [8.13, 7.51, 1.62], [3.86, 3.08, 8.37], [2.15, 5.81, 8.48]], "La": [[7.03, 11.21, 1.5], [4.96, 6.22, 3.62], [0.64, 7.03, 0.34], [8.4, 10.54, 7.33], [5.6, 7.67, 7.07], [9.68, 9.79, 10.82], [3.66, 0.57, 0.02], [8.52, 2.26, 4.54], [11.0, 1.38, 1.5], [0.88, 0.43, 8.87], [8.8, 6.52, 5.18], [10.22, 9.89, 3.56], [3.62, 9.93, 3.43], [7.67, 2.1, 9.87]], "O": [[0.01, 2.74, 9.0], [10.13, 8.29, 1.37], [6.08, 7.29, 1.79], [2.56, 2.21, 5.24], [10.31, 1.02, 3.81], [7.67, 8.38, 8.89], [8.2, 6.19, 11.3], [0.94, 2.99, 0.32], [5.96, 10.24, 3.07], [10.35, 9.95, 8.44], [11.08, 6.37, 3.7], [6.47, 5.74, 5.58], [9.26, 11.08, 1.64], [4.02, 1.25, 7.76], [4.75, 4.88, 0.69], [3.61, 7.81, 2.31], [11.16, 8.57, 5.82], [3.84, 2.74, 1.37], [3.03, 7.76, 11.07], [6.52, 2.25, 6.02], [8.89, 1.73, 7.87], [1.28, 4.67, 4.68], [1.26, 7.5, 9.35], [6.82, 5.75, 8.44], [2.25, 4.03, 7.47], [4.7, 1.05, 4.0], [10.68, 2.8, 5.78], [3.21, 6.07, 5.37], [3.42, 10.64, 5.72], [7.58, 9.12, 0.44], [2.13, 8.44, 4.59], [1.21, 5.04, 10.2], [3.95, 3.97, 3.86], [6.98, 3.99, 11.28], [7.46, 11.05, 9.82], [3.79, 4.92, 9.65], [8.54, 4.19, 6.34], [7.07, 3.0, 2.38], [1.85, 5.21, 1.61], [5.92, 1.61, 0.23], [8.44, 10.91, 4.9], [7.77, 8.4, 6.15], [11.18, 0.15, 10.88], [6.16, 10.63, 6.28], [1.16, 2.59, 3.08], [2.78, 0.42, 2.07], [2.43, 10.52, 10.08], [4.98, 9.76, 0.39], [5.29, 8.26, 4.82], [0.55, 0.32, 6.54], [8.28, 8.41, 3.5], [3.58, 7.12, 8.1], [5.61, 7.3, 10.49], [4.55, 3.99, 6.6], [1.64, 9.39, 7.79], [9.51, 2.8, 0.03], [2.99, 2.47, 10.11], [5.9, 3.4, 8.83], [9.88, 3.54, 2.77], [0.87, 6.42, 7.03], [10.58, 5.11, 0.8], [9.51, 4.55, 9.2], [1.07, 10.92, 4.09], [9.61, 6.81, 7.46], [8.21, 5.75, 2.7], [4.86, 9.41, 8.77], [10.22, 7.61, 9.89]], "Ti": [[11.04, 3.77, 10.54], [4.58, 7.97, 0.81], [2.98, 4.21, 5.46], [5.74, 3.2, 1.17]]}}, "density": {"method": "The volume that VASP's r²SCAN+rVV10 gave after the learned potential's quench.", "known_error": "It was 4% from the measured density (root mean square) in 45 oxide glasses and dense films.", "g_per_cm3": 7.53}, "thermal_conductivity": {"method": "Calculated by the harmonic theory of Allen and Feldman, in r²SCAN+rVV10 without spin, by our plane-wave PAW DFT code. That relaxed the cell's atoms again at its volume, to 0.003 eV/Å, and found its force constants by perturbation theory, at 500 eV and Γ. They were interpolated to 4×4×4 wavevectors, with the long-ranged forces of the Born charges. A mode's diffusivity sums its couplings to the others by the heat flux, and we gave that sum's delta function a Gaussian's standard deviation of 0.98 meV, which is four spacings of the lower half of the modes. The modes have Bose–Einstein statistics, and the structure is frozen at every temperature. Anharmonicity, the long free paths of sound waves, any electrons' heat and a film's interfaces are left out.", "known_error": "It usually reads low, and it failed its check on films. For about 55 bulk oxide glasses at room temperature, it gave a median 0.8 of the measured value, and 0.65 to 1.1 for eight in ten. About a quarter of those were measured as diffusivities, which we multiplied by our own heat capacities. For 19 oxide and nitride films the median was 0.8 too, but that range was 0.5 to 1.6, and it predicted the changes between one laboratory's films no better than assuming none. In–Zn and In–Ga–Zn oxides read 0.45 to 0.75, and no oxide of Hf or Zr could be checked. Other temperatures are nearly unchecked, and the cold values can be much lower still, as Si₃N₄'s was at 100 K.", "at_300_k_w_per_m_k": 0.729, "along_x_y_and_z_at_300_k_w_per_m_k": [0.734, 0.715, 0.737], "by_temperature_w_per_m_k": {"100 K": 0.381, "150 K": 0.513, "200 K": 0.611, "250 K": 0.68, "300 K": 0.729, "400 K": 0.788, "500 K": 0.82, "600 K": 0.839}}, "dielectric_response": {"method": "Perturbation theory in r²SCAN+rVV10 by our DFT code, on a shifted 2×2×2 mesh, with the ions' part from the harmonic modes at Γ. One soft mode can dominate that part in a cell.", "known_error": "These weren't themselves checked against measurements. In 356 oxide cells both constants were a median 2% above those of a method in VASP, whose static constant erred by about 25% against measured oxides. That one was 1.6 to 1.8 times too high for five of nine films with much La or Zr, and only 0.4 to 0.6 of the four highest measured constants, those of Nb₂O₅, SrTa₂O₆, LaLuO₃ and a bismuth borate.", "electronic_dielectric_constant": 4.32, "static_dielectric_constant": 22.7, "mean_born_charges_e": {"Hf": 4.9, "La": 4.24, "O": -2.55, "Ti": 4.6}}, "notes_on_the_results": {"remarks": ["1 of the 6 melts showed Bragg peaks at first, and ended amorphous only when cooled again, faster."]}, "run_times": ["r²SCAN+rVV10 relaxation, perturbation theory with a field and Allen–Feldman sums in our DFT code (104 atoms): 1,143 s on 16 vCPUs (AMD EPYC)."]}